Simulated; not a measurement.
{"formula": "Ca8Mn5Ti3O24", "space_group": "P4/mmm", "property": "magnetocrystalline anisotropy and orbital moments", "method": {"name": "r²SCAN with spin–orbit coupling, in the projected form, by second variation, without the spins' canting", "program": "dft", "known_error": "On insulators with first-row d³ or high-spin d⁵ ions in our tests, it missed the measured anisotropy by up to 0.35 meV per magnetic atom. On eight of those in the DFT code, second variation missed by up to 0.13 meV, which was half of that crystal's measured value, and gave the wrong sign for one with a tiny anisotropy. r²SCAN has no unique form for spins that can tilt. On 60 random magnets with small cells, in the DFT code but with older PAW data and coarser k-meshes, the spin–orbit part in its multicollinear form, which we trust less, differed from the projected form's by a median of 21%, and had the other sign for 6."}, "notes": ["These values belong to the calculated collinear order, which may well not be the real one, and another order would have others.", "The anisotropy is for 0 K, and includes the dipolar energy. We haven't tested the orbital moments against measurements.", "The remaining notes are on the crystal's structure and ground state.", "In our tests on oxides, the gap in r²SCAN with a U missed measured ones by 0.5 eV on average, and was about as often too wide as too narrow.", "r²SCAN+U can choose the wrong magnetic order, or give one to a crystal that really has none."], "caution": "Some of these results are doubtful; see the notes after them.", "structure": {"cell": {"a": 7.557, "c": 7.55}, "sites": [["Ca", "8r", 0.2481, 0.2481, 0.2442], ["Mn", "1a", 0, 0, 0], ["Mn", "1b", 0, 0, 0.5], ["Mn", "1c", 0.5, 0.5, 0], ["Mn", "2f", 0, 0.5, 0], ["Ti", "1d", 0.5, 0.5, 0.5], ["Ti", "2e", 0, 0.5, 0.5], ["O", "2g", 0, 0, 0.2486], ["O", "2h", 0.5, 0.5, 0.2446], ["O", "4i", 0, 0.5, 0.2446], ["O", "4l", 0.2495, 0, 0], ["O", "4m", 0.2456, 0, 0.5], ["O", "4n", 0.2496, 0.5, 0], ["O", "4o", 0.2494, 0.5, 0.5]], "relaxed_in": "r²SCAN+U (U = 1.7 eV on Mn and 1.4 eV on Ti)", "starting_structure": "a calculated one from the Materials Project"}, "values": {"anisotropy_constant_MJ_per_m3": 0.015, "anisotropy_energy_meV_per_magnetic_atom": 0.0083, "easy_axis": "c", "direction_is_clear_of_the_known_error": false, "spin_magnetisation_T": 0.08, "orbital_moments_μB": {"spins along c": {"Mn1": -0.016, "Mn2": -0.014, "Mn3": -0.017, "Mn4": -0.017}, "spins along a": {"Mn1": -0.015, "Mn2": -0.016, "Mn3": -0.015, "Mn4": -0.015}}}, "ground_state": {"method": "r²SCAN+U", "program": "dft", "energy_above_hull_meV_per_atom": 61, "magnetic_order": "ferrimagnetic"}, "notes_on_the_results": {"notes": ["In the calculated order, spins are opposed in all of the Mn1–Mn2 pairs at 3.77 Å and in all of the Mn1–Mn4 pairs at 3.78 Å. An element's sites are numbered as they come in the structure. The real crystal's pattern can be another.", "Spin–orbit coupling is added to the collinear state by second variation. In r²SCAN the spin moments within atomic spheres are Mn1 −2.38, Mn2 2.38, Mn3 −2.36, Mn4 2.36, O3 0.03 μB. This calculation leaves out the U, so its moments and gap differ from the ground state's. Without spin–orbit coupling, and on a rough k-mesh, the gap is about 0.8 eV.", "The easy axis comes out as c. Spins at right angles to it, along a, cost 0.0083 meV per magnetic atom more, so K = 0.0154 MJ/m³, to within about 0.0003 from the k-points and their smearing. K is less than semilocal functionals usually miss by in an insulator, so which direction is easier isn't settled.", "In meV per magnetic atom, the energy along a less that along c is made of +0.0008 from spin–orbit coupling in second variation and +0.0075 from the dipolar fields between the atoms (without a sample's shape). Half the change in each element's spin–orbit energy is Ca +0.0000, Mn +0.0032, Ti −0.0004, O −0.0016. That splits what two elements cause together equally between them, and would add up to the first part if second order were exact.", "Orbital moments are means over a site's atoms, projected on orthogonalised (Löwdin) atomic orbitals, in second variation, and positive where parallel to the atom's spin.", "The anisotropy field 2|K|/M would be 0.48 T and the hardness 1.71, but no field, magnetic hardness or energy product is given as a value, since K's sign isn't settled.", "The elements' parts nearly cancel, so second variation may be far off a self-consistent result.", "The dipolar part is summed over the spin density of the run without spin–orbit coupling. It leaves out each atom's field on itself, taking an atom to be all the points that lie nearest to it. With touching spheres as the atoms, it would be +0.0065 meV per magnetic atom, in place of +0.0075.", "In its projected form, r²SCAN sees the spin density only along the direction that is being tested, so a tilt of the spins away from that direction has no exchange field. Symmetry lets the spins cant when they lie along some of these directions. The projected form leaves out the energy of that canting, which can exceed the whole anisotropy, and reverse its sign. Second variation in the multicollinear form, which includes canting but can also give an ion a false anisotropy, above all one of spin ½, would make the whole energy along a less that along c +0.0022 meV per magnetic atom, in place of +0.0083.", "By the DFT code's own check, second variation's spin–orbit part may be off even in sign, through terms of higher order in the coupling or too coarse a k-mesh.", "The finest k-mesh has 288 points, with a smearing of 0.05 eV. The directions are compared by their free energies at that smearing. The PAW data and the cutoff, of 594 eV, are the defaults of the DFT code."]}, "run_times": {"this_property": ["r²SCAN single point (40 atoms, 36 k-points, spin-polarised): 22 s on 8 vCPUs (Intel Xeon).", "NumPy and SciPy, dipolar sum over the spin density: 25 s on 8 vCPUs (Intel Xeon).", "r²SCAN single point with force-theorem magnetic anisotropy, continued from the converged state, 2 runs (40 atoms, 36 k-points, 288-point k-mesh for the non-self-consistent bands, spin-polarised): 2.9 to 3.5 min each on 8 vCPUs (Intel Xeon).", "Together these used 57 vCPU-minutes."]}}